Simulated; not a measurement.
{"formula": "CuAl", "space_group": "P2_1/m", "property": "electron–phonon coupling and superconductivity", "method": {"name": "Harmonic phonons and their coupling to the electrons by linear response in r²SCAN, without spin–orbit coupling, and then the isotropic Eliashberg equations, with an assumed μ* of 0.13, the conventional value (arXiv:cond-mat/9604124), which we take at the phonons' root mean square energy", "program": "dft", "known_error": "In our tests on 39 superconductors it gave 0.3 to 5.5 times the measured transition temperature, and typically 1.3 times, on 20 its λ was typically 1.5 times the value inferred from experiment, and a few metals that hardly superconduct, or don't, got transitions of up to 12 K."}, "notes": ["The mesh of phonons stands for a supercell 12 Å wide. The electrons' smearing of 0.4 eV, with which the phonons were calculated, can hide a weak charge-density wave. For the sums over the Fermi surface, the phonons and their coupling were interpolated onto a much denser mesh.", "A transition temperature of zero means that none was found down to 0.1 K."], "caution": "Some of these results are doubtful; see the notes after them.", "values": {"electron_phonon_coupling_lambda": 0.23, "lambda_by_the_element_that_moves": {"Cu": 0.12, "Al": 0.11}, "three_lowest_branches_share_of_lambda_percent": 27, "most_strongly_coupled_share_of_the_zone_that_gives_half_of_lambda_percent": 43, "superconducting_temperature_K": 0.0, "superconducting_temperature_at_other_mu_star_K": {"0.10": 0, "0.16": 0}, "superconducting_temperature_anisotropic_K": 0.0, "sommerfeld_coefficient_with_phonon_enhancement_mJ_per_K2_per_mol_of_formula_units": 1.2, "states_of_both_spins_at_fermi_level_per_eV_per_atom": 0.21, "plasma_energy_eV": 6.2, "root_mean_square_fermi_speed_1e6_m_per_s": 0.97, "coupling_weighted_logarithmic_mean_phonon_energy_meV": 20, "coupling_weighted_root_mean_square_phonon_energy_meV": 27, "lambda_times_mean_square_phonon_energy_meV2": 170, "phonon_energy_below_which_half_of_lambda_lies_meV": 20, "highest_phonon_energy_meV": 49}, "structure": {"cell": {"a": 6.059, "b": 2.87, "c": 6.268, "beta": 96.06}, "sites": [["Cu", "2e", 0.1726, 0.25, 0.0291], ["Cu", "2e", 0.3191, 0.25, 0.4486], ["Al", "2e", 0.5101, 0.25, 0.8168], ["Al", "2e", 0.9071, 0.25, 0.3148]], "relaxed_in": "r²SCAN", "starting_structure": "a calculated one from the Alexandria database"}, "ground_state": {"method": "r²SCAN", "program": "dft", "energy_above_hull_meV_per_atom": 73, "magnetic_order": "none"}, "notes_on_the_results": {"notes": ["With an eighth of the points on the mesh for the Fermi surface, λ comes out within 1%. The full mesh's density of states is within 3% of the converged one. The phonons' own mesh wasn't refined. At q = (0, 0, 0.5), q = (0, 0.5, 0), q = (0.5, 0, 0) and q = (0.5, 0.5, −0.5) in the reciprocal axes of the cell that is given, where a distortion would double the primitive cell, the phonons are merely interpolated, so an instability there could be missed.", "The remaining notes are on the crystal's structure and ground state.", "The crystal lies 73 meV per atom above another structure of this formula, a measured one (COD 9017528) in space group C2/m."]}, "run_times": {"this_property": ["r²SCAN single point (8 atoms, 90 k-points): 10 s on 4 vCPUs (Intel Xeon).", "r²SCAN single point (8 atoms, 792 k-points): 6 s on 16 vCPUs (AMD EPYC).", "r²SCAN relaxation (8 atoms, 350 k-points, 5 steps): 6 s on 16 vCPUs (AMD EPYC).", "r²SCAN DFPT electron–phonon coupling with its ground state, Boltzmann resistivity and Eliashberg equations (8 atoms, 324 k-points, 12-point q-mesh, 6,144-point fine k- and q-mesh): 65 min on 60 vCPUs (Intel Xeon).", "Together these used 65 vCPU-hours."]}}